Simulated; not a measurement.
{"formula": "Cs3Ba(AsO4)2", "space_group": "C2/m", "property": "Bader charges", "method": {"name": "r²SCAN, with Bader's analysis of the density", "program": "our DFT code", "known_error": "In our tests on over 100 crystals, our DFT code's and VASP's mean charges of an element differed by 0.01 e in the median, and by about 0.3 e at most, in perchlorates, where our DFT code's match a calculation with all the electrons."}, "notes": ["Sites are numbered by element in the order of the structure's list, and are given only where an element's atoms differ by 0.05 e or more.", "A Bader charge is not an oxidation state: in a salt it's usually smaller, and in an alloy it also counts how the atoms share the space.", "Our own script averages the atoms' charges, and gives any maximum of the density on a bond between two like atoms of a non-metal or metalloid to those atoms.", "The remaining notes are on the crystal's structure and ground state.", "Where the moments lie on non-metals, the gap in r²SCAN can be far narrower than a hybrid functional's.", "r²SCAN can choose the wrong magnetic order, or give one to a crystal that really has none."], "caution": "The crystal's structure or ground state is in some doubt; see the notes after the results.", "structure": {"cell": {"a": 11.137, "b": 6.405, "c": 8.202, "beta": 98.84}, "sites": [["Cs", "2a", 0, 0, 0], ["Cs", "4i", 0.3226, 0, 0.3038], ["Ba", "2c", 0, 0, 0.5], ["As", "4i", 0.3569, 0, 0.7611], ["O", "4i", 0.2034, 0, 0.7229], ["O", "4i", 0.394, 0, 0.9731], ["O", "8j", 0.0872, 0.2842, 0.319]], "relaxed_in": "r²SCAN", "starting_structure": "a calculated one from the Alexandria database"}, "values": {"mean_charges_e": {"Cs": 0.87, "Ba": 1.67, "As": 2.76, "O": -1.23}, "charges_of_unlike_sites_e": {"O1": -1.28, "O2": -0.99, "O3": -1.31}, "mean_basin_volumes_Å3": {"Cs": 34.9, "Ba": 24.2, "As": 8.0, "O": 17.8}}, "ground_state": {"method": "r²SCAN", "program": "our DFT code", "energy_above_hull_meV_per_atom": 61, "magnetic_order": "ferromagnetic", "kind_of_order_is_decided_in_this_method": false}, "notes_on_the_results": {"notes": ["The remaining notes are on the crystal's structure and ground state.", "The crystal's relaxation began in space group P-3m1 with 14 atoms in the primitive cell, and didn't keep that symmetry.", "The magnetic order is undecided, since the lowest states are too close to rank with confidence.", "The gap depends on the order: in r²SCAN and on the same k-points, another state, with opposed spins and no net moment, has a gap that is 0.08 eV wider."]}, "run_times": {"this_property": ["Our DFT code, r²SCAN single point with Bader charges (28 atoms, 72 k-points, spin-polarised): 2.4 min on 16 vCPUs (Intel Xeon)."]}}